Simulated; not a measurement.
{"title": "On fluorinated bixbyite Y₂O₃(111), with 3.1 F per nm², one Y atom takes 1 py", "sort": "ligand addition", "process": "A model of a step in thermal atomic layer etching. Materials and reagents are varied systematically, so this pair needn't be a known or workable etch.", "surface": "fluorinated bixbyite Y₂O₃(111), with 3.1 F per nm². The reacting atom is one of the top Y atoms, chosen for its bonds to F. It starts with 3 O and 3 F as neighbours, of which no F is terminal.", "notation": "Each energy is that of its equation's right side less the left, so it's negative where energy is released. What isn't in square brackets is a gas. py is pyridine.", "series": [{"series": "On fluorides and fluorinated surfaces, a metal atom takes 1 py", "what_changes": "the surface", "here": "fluorinated bixbyite Y₂O₃(111), with 3.1 F per nm²"}, {"series": "On fluorinated bixbyite Y₂O₃(111), with 3.1 F per nm², one Y atom takes 1 of a neutral base", "what_changes": "the ligand", "here": "py"}, {"series": "On fluorinated bixbyite Y₂O₃(111), with 3.1 F per nm², one Y atom takes one py after another", "what_changes": "their number", "here": 1}], "method": {"slab": "The slab was cut from the bulk crystal, with 3 trilayers, of which the lowest is held. Some of the top layer's O were each exchanged for two F, at places that were sought with the learned potential PET-MAD and ranked in r²SCAN+rVV10. Its back has the same ending, which is held too. For this record DFT relaxed all but the 43 held atoms of the slab's 126 (Y₄₈O₆₆F₁₂), in a periodic cell of 14.97 by 14.97 Å at 120° (1.94 nm²) that is 27.5 Å high.", "dft": "Plane-wave PAW DFT in our DFT code, with a cutoff of 570 eV (around which the plane waves fade out), the Γ point alone, Gaussian smearing of 0.02 eV and a dipole correction. Each gas is one molecule in a box, at the same cutoff. Structures were converged on r²SCAN+rVV10's own forces, to 0.03 eV/Å unless a doubt says otherwise, by our optimiser, in which a learned potential only chooses the next point. Each energy is then a single point with a search for lower electronic states, magnetic ones included. The values in HSE06-D3(BJ), rev-vdW-DF2, RPBE and ωB97M-V are such single points on r²SCAN+rVV10's structures, and not those methods' own minima or saddles. RPBE has no dispersion term, so can put a state that dispersion binds, as it does a large adsorbed molecule, far too high.", "search": "Each changed surface was searched with the potential PET-MAD-S 1.6, learned from r²SCAN without spin, with D3(BJ) added, in 144 to 528 relaxations from random starts, short hot dynamics, ligands placed anew and hops of anions. Only forms in which every ligand is whole and bonded to the reacting atom, and no other metal atom has moved by over 1.6 Å, were counted. Those counts include a deeper search, from new starts and with more moves of anions, for the surface without its Y atom and 3 F. The vacancy was also searched without the limit on moves, which found nothing over 0.1 eV below the given form. More starts were then made from these states' forms and their relatives' (with other ligands, or more or fewer, on this slab or a like one), and most were first relaxed and ranked with a second learned potential. Such a start led DFT to the given form of [the surface without its Y atom and 3 F]. This record's counts and times leave out that ranking, and the starts that weren't kept. Molecules' shapes and spins were searched with the learned potential OrbMol-v2. DFT relaxed the lowest one or few of each, and its own lowest is given. A lower form may exist."}, "known_errors": ["This sort of step hasn't been checked against measurements on surfaces.", "A search with twice the effort and another seed led DFT to a form of one of the changed surfaces over 0.1 eV lower in 11 of 46 repeated cases (by up to 1.33 eV). Those repeats were made without any deeper search. On halides, slabs with 1.5 to 2.1 times the atoms changed 12 cases' energies by 0.076 eV on average (2.1% of their mean size), and by at most 0.22. VASP, on the same structures and where it found the same total moments, changed 26 cases' energies by 0.035 eV on average (1.3% of their mean size), and by at most 0.18. A finer k-mesh changed 24 cases' energies by 0.007 eV on average (0.2% of their mean size), and by at most 0.08.", "With two or more ligands on the atom, one search alone can miss a far lower form. ", "Molecules and crystals passed our check of the changes between like cases, against measured or tabulated enthalpies, which include the vibrations that these energies lack. r²SCAN+rVV10's mean errors, with their shares of the enthalpies' mean size, were 0.17 eV (5%) for 19 sublimations of halides, 0.10 eV (9%) for 13 gaseous dimers and adducts, 0.31 eV (33%) for 9 gas reactions that each exchange two to four F for Cl (half of it from InF₃ alone) and 0.33 eV (35%) for 4 reactions that form gaseous acetylacetonates. In the first two groups its values mostly lie above the enthalpies. On r²SCAN+rVV10's structures the four shares were 4, 8, 50 and 52% in HSE06-D3(BJ); 11, 10, 39 and 46% in rev-vdW-DF2; 43, 42, 41 and 53% in RPBE; 4, 5, 35 and 24% in ωB97M-V.", "Energies are electronic ones, extrapolated to no smearing, with no zero-point, thermal or entropy terms and no spin–orbit coupling. They hold for this slab and coverage, and the slab's size wasn't varied for this case.", "These are differences between minima. No barrier was calculated, nor any decomposition of the ligands, and each gas is the one written molecule, though some would condense or form larger ones."], "values": [{"quantity": "energy to take up the last ligand", "definition": "[the starting surface] + pyridine → [the surface with 1 py on its Y atom]", "eV": {"r²SCAN+rVV10": -0.73, "HSE06-D3(BJ)": -0.76, "rev-vdW-DF2": -0.6, "RPBE": 0.05, "ωB97M-V": -0.73}, "agreement": "The 4 methods with dispersion agree on the sign, and span 0.16 eV, or 22% of r²SCAN+rVV10's value. RPBE, without dispersion, has the opposite sign to r²SCAN+rVV10."}, {"quantity": "energy for the atom to leave with its ligands", "definition": "[the surface with 1 py on its Y atom] → [the surface without its Y atom and 3 F] + YF₃(py)", "eV": {"r²SCAN+rVV10": 7.82, "HSE06-D3(BJ)": 7.61, "rev-vdW-DF2": 6.84, "RPBE": 4.62, "ωB97M-V": 8.12}, "agreement": "The 4 methods with dispersion agree on the sign, and span 1.28 eV, or 16% of r²SCAN+rVV10's value. RPBE, without dispersion, has the same sign as r²SCAN+rVV10."}, {"quantity": "energy for the atom to leave as its plain halide", "definition": "[the starting surface] → [the surface without its Y atom and 3 F] + YF₃", "eV": {"r²SCAN+rVV10": 8.57, "HSE06-D3(BJ)": 8.31, "rev-vdW-DF2": 7.67, "RPBE": 5.84, "ωB97M-V": 8.84}, "agreement": "The 4 methods with dispersion agree on the sign, and span 1.17 eV, or 14% of r²SCAN+rVV10's value. RPBE, without dispersion, has the same sign as r²SCAN+rVV10."}, {"quantity": "energy of the whole removal from this site", "definition": "[the starting surface] + pyridine → [the surface without its Y atom and 3 F] + YF₃(py)", "eV": {"r²SCAN+rVV10": 7.09, "HSE06-D3(BJ)": 6.85, "rev-vdW-DF2": 6.24, "RPBE": 4.67, "ωB97M-V": 7.38}, "agreement": "The 4 methods with dispersion agree on the sign, and span 1.14 eV, or 16% of r²SCAN+rVV10's value. RPBE, without dispersion, has the same sign as r²SCAN+rVV10."}], "notes": ["In the search for the surface with 1 py on its Y atom, the learned potential met a form 0.32 eV below its own lowest, in which a ligand was no longer bonded to the reacting atom, and which DFT didn't calculate. That form was passed over, so the state may be metastable."], "states": {"about": "All of these are r²SCAN+rVV10's, unless a key names another method. An atom's number is its place in the cell, and a bonded neighbour is any atom within about 1.3 times the sum of the covalent radii. A slab's gap and edges are those of the whole thin slab at its k-points, surface states and underside included, so they aren't the material's own. Where a molecule has no bound empty level, its LUMO is a state of its box. The dipole is the whole cell's, and is positive where its positive end is on top. Numbers differ from state to state. Positions are those of the reacting atom, its ligands and their bonded neighbours, or of the atoms around a vacancy, with the vacuum along +z.", "each": [{"state": "the starting surface", "formula": "Y₄₈O₆₆F₁₂", "bonded_neighbours_Å": {"Y102": "O86 2.19, O85 2.19, O84 2.19, F121 2.33, F123 2.33, F122 2.33"}, "bonds_that_tie_it_to_the_surface_Å": {"Y102": [2.19, 2.19, 2.19, 2.33, 2.33, 2.33]}, "bader_charges_e": {"Y102": 2.26}, "gap_eV": {"r²SCAN+rVV10": 4.25, "HSE06-D3(BJ)": 5.17}, "band_edges_from_the_vacuum_eV": {"r²SCAN+rVV10": {"highest_filled": -6.06, "lowest_empty": -1.8}, "HSE06-D3(BJ)": {"highest_filled": -6.75, "lowest_empty": -1.59}}, "dipole_e_Å": 0.07, "positions_Å": "O84 9.13 14.06 12.33; O85 7.61 10.98 12.33; O86 5.71 13.84 12.33; Y102 7.48 12.96 13.26; F121 7.43 14.99 14.40; F122 9.27 11.99 14.40; F123 5.75 11.90 14.40"}, {"state": "the surface with 1 py on its Y atom", "formula": "Y₄₈C₅H₅NO₆₆F₁₂", "bonded_neighbours_Å": {"Y102": "O86 2.22, O84 2.22, O85 2.22, F121 2.36, F123 2.37, F122 2.37, N127 2.68"}, "bonds_that_tie_it_to_the_surface_Å": {"Y102": [2.22, 2.22, 2.22, 2.36, 2.37, 2.37]}, "ligands'_bonds_to_metal_atoms_Å": ["py: N127–Y102 2.68"], "rise_from_its_starting_place_Å": 0.18, "bader_charges_e": {"Y102": 2.26, "N127": -1.29, "sum over the ligands": 0.04}, "gap_eV": {"r²SCAN+rVV10": 3.43, "HSE06-D3(BJ)": 4.52}, "band_edges_from_the_vacuum_eV": {"r²SCAN+rVV10": {"highest_filled": -5.44, "lowest_empty": -2.02}, "HSE06-D3(BJ)": {"highest_filled": -6.14, "lowest_empty": -1.63}}, "dipole_e_Å": 0.73, "positions_Å": "O84 9.11 14.03 12.38; O85 7.59 11.01 12.38; O86 5.74 13.84 12.38; Y102 7.48 12.96 13.44; F121 7.43 15.12 14.39; F122 9.40 11.91 14.38; F123 5.62 11.82 14.37; N127 7.49 12.82 16.11; C128 7.44 11.58 16.61; C129 7.59 11.29 17.96; C130 7.79 12.34 18.84; C131 7.83 13.63 18.34; C132 7.68 13.82 16.98; H133 7.27 10.77 15.90; H134 7.54 10.26 18.29; H135 7.90 12.15 19.90; H136 7.98 14.48 18.99; H137 7.70 14.82 16.55"}, {"state": "pyridine", "formula": "C₅H₅N", "bader_charges_e": {"N1": -1.24}}, {"state": "the surface without its Y atom and 3 F", "formula": "Y₄₇O₆₆F₉", "other_starts_relaxed_by_dft_lie_higher_by_eV": [0.17, 0.38, 0.61], "bonded_neighbours_Å": {"O85": "Y109 2.07, Y61 2.15, Y99 2.30", "O84": "Y110 2.07, Y59 2.15, Y100 2.30", "O86": "Y108 2.07, Y60 2.15, Y101 2.31", "F121": "Y109 2.23, Y100 2.24", "F122": "Y108 2.23, Y99 2.24", "F120": "Y110 2.23, Y101 2.24", "Y110": "O84 2.07, O117 2.23, O88 2.24, O92 2.28, F120 2.23", "Y108": "O86 2.07, O119 2.23, O89 2.23, O90 2.28, F122 2.23"}, "gap_eV": {"r²SCAN+rVV10": 3.64, "HSE06-D3(BJ)": 4.48}, "dipole_e_Å": 0.29, "positions_Å": "O84 9.35 14.15 12.23; O85 7.58 10.74 12.23; O86 5.52 13.98 12.23; Y108 4.05 13.18 13.46; Y110 9.39 15.81 13.46; F120 7.50 15.48 14.60; F121 9.66 11.68 14.60; F122 5.29 11.71 14.60"}, {"state": "YF₃(py)", "formula": "YC₅H₅NF₃", "bonded_neighbours_Å": {"Y1": "F3 2.01, F2 2.01, F4 2.03, N5 2.44"}, "bader_charges_e": {"Y1": 2.29, "F2": -0.79, "F3": -0.79, "F4": -0.79, "N5": -1.36}, "homo_lumo_gap_eV": {"r²SCAN+rVV10": 4.97, "HSE06-D3(BJ)": 5.76}, "positions_Å": "Y1 8.40 7.30 10.28; F2 9.48 6.23 8.97; F3 6.54 6.63 10.66; F4 9.36 8.33 11.74; N5 8.01 9.38 9.07; C6 7.39 9.45 7.88; C7 7.19 10.65 7.22; C8 7.64 11.82 7.81; C9 8.27 11.75 9.04; C10 8.44 10.52 9.64; H11 7.06 8.51 7.46; H12 6.69 10.65 6.26; H13 7.49 12.77 7.32; H14 8.63 12.64 9.54; H15 8.93 10.40 10.60"}, {"state": "YF₃", "formula": "YF₃", "bonded_neighbours_Å": {"Y1": "F2 1.99, F4 1.99, F3 1.99"}, "bader_charges_e": {"Y1": 2.32, "F4": -0.77}}]}, "run_times": ["r²SCAN+rVV10 relaxation in our DFT code, with the learned potential PET-MAD choosing the steps, 8 runs (122 to 137 atoms): 54 to 110 s each on 16 vCPUs (AMD EPYC, AMD EPYC 9755, Intel Xeon).", "r²SCAN+rVV10 single point in our DFT code, with a search for lower electronic states, 8 runs (122 to 137 atoms): 121 to 283 s each on 16 vCPUs (AMD EPYC, AMD EPYC 9755, Intel Xeon).", "search for low forms with the learned potential PET-MAD and D3(BJ), 5 runs (122 to 137 atoms): 1,302 to 2,881 s each on 16 vCPUs (AMD EPYC, Intel Xeon).", "search for low forms with the learned potential PET-MAD and D3(BJ) (126 atoms): 2,419 s on 32 vCPUs (AMD EPYC).", "rev-vdW-DF2 single point in our DFT code, with a search for lower electronic states, 3 runs (122 to 137 atoms): 57 to 174 s each on 16 vCPUs (AMD EPYC, AMD EPYC 9755, Intel Xeon Platinum 8488C).", "RPBE single point in our DFT code, with a search for lower electronic states, 3 runs (122 to 137 atoms): 89 to 130 s each on 16 vCPUs (AMD EPYC 9755, Intel Xeon, Intel Xeon 6975P-C).", "HSE06-D3(BJ) single point in our DFT code, with a search for lower electronic states (126 atoms): 28 s on one H200.", "ωB97M-V single point in our DFT code, with a search for lower electronic states (126 atoms): 46 s on one H200.", "HSE06-D3(BJ) single point in our DFT code, with a search for lower electronic states, 2 runs (122 to 137 atoms): 22 to 25 s each on one H100.", "ωB97M-V single point in our DFT code, with a search for lower electronic states, 2 runs (122 to 137 atoms): 58 to 64 s each on one H100.", "search for a molecule's low forms with the learned potential OrbMol-v2, 3 runs (4 to 15 atoms): 13 to 49 s each on 8 vCPUs (AMD EPYC, Intel Xeon).", "r²SCAN+rVV10 relaxation of a molecule in our DFT code, with the learned potential OrbMol-v2 choosing the steps, 3 runs (4 to 15 atoms): 16 to 208 s each on 16 vCPUs (AMD EPYC, Intel Xeon).", "r²SCAN+rVV10 single point of a molecule in our DFT code, with a search for lower electronic states, 2 runs (4 to 11 atoms): 41 to 74 s each on 8 vCPUs (AMD EPYC).", "rev-vdW-DF2 single point of a molecule in our DFT code, with a search for lower electronic states, 2 runs (4 to 11 atoms): 20 to 30 s each on 8 vCPUs (AMD EPYC).", "RPBE single point of a molecule in our DFT code, with a search for lower electronic states, 2 runs (4 to 11 atoms): 12 to 16 s each on 8 vCPUs (AMD EPYC).", "HSE06-D3(BJ) single point of a molecule in our DFT code, with a search for lower electronic states, 2 runs (4 to 11 atoms): 25 to 37 s each on 8 vCPUs (AMD EPYC).", "ωB97M-V single point of a molecule in our DFT code, with a search for lower electronic states, 2 runs (4 to 11 atoms): 92 to 103 s each on 8 vCPUs (AMD EPYC).", "r²SCAN+rVV10 single point of a molecule in our DFT code, with a search for lower electronic states (15 atoms): 128 s on 16 vCPUs (Intel Xeon Platinum 8488C).", "rev-vdW-DF2 single point of a molecule in our DFT code, with a search for lower electronic states (15 atoms): 74 s on 16 vCPUs (Intel Xeon).", "RPBE single point of a molecule in our DFT code, with a search for lower electronic states (15 atoms): 21 s on 16 vCPUs (AMD EPYC).", "HSE06-D3(BJ) single point of a molecule in our DFT code, with a search for lower electronic states (15 atoms): 10 s on one H100.", "ωB97M-V single point of a molecule in our DFT code, with a search for lower electronic states (15 atoms): 20 s on one H100."]}